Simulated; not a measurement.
{"material": "amorphous SiO₂/largely crystalline HfO₂ with an oxide layer of Th", "family": "dipole layers between amorphous silica and largely crystalline hafnia", "design": {"dopant": "Th", "codopant": null, "share": 50}, "added_cations_1e14_per_cm2": {"Th": 7.26}, "method": "Learned potentials made this structure. NEP89 quenched the two films, and PET-MAD relaxed them, and then, with every mass set to 25 u, melted the middle of the stack at 5000 K, held it at 3200 K for 4.5 ps, cooled it to 1400 K in 9 ps and then to 100 K, and relaxed it. r²SCAN at 500 eV (PAW, Γ point, dipole correction) then relaxed it for up to 12 steps, towards 0.12 eV/Å. Atoms tagged 0 stayed where the potentials put them, and those tagged 2 moved as one body. The undoped stacks' and crystalline oxides' values were calculated beforehand in the DFT code, with the same PAW files. A threshold shift is the vacuum step of a blank, which is the same stack with a layer of HfO₂, less this stack's.", "check_against_measurements": "This method missed its check: for six elements, differences between mean shifts were 0.32 V off, where 0.25 was allowed and predicting no change gives 0.44. That supports a large change's direction, and not its size. The other quantities are unchecked. No measured shift was compared for Th.", "limits": "There is no silicon channel, gate metal or fixed charge, and the layer was put at the interface by hand. The potentials have no explicit long-range electrostatics. PET-MAD's energies favour large dipoles more than r²SCAN's do, so it probably exaggerates differences between layers. The slab's free faces can set its gap. The melt's height is fixed by an assumed volume for each oxide, which the added thickness mostly repeats.", "note": "This is one small glass. Its step scatters from glass to glass by 0.6 to 1.2 V, depending on the layer, so only the mean of many is a prediction. A state's shares are as the DFT code divides it among the atoms, and another division would give other shares.", "zero_of_the_shifts": "The blank only adds HfO₂ to HfO₂, which should shift nothing, yet its vacuum step lies 0.26 ± 0.05 V from that of the stack with no layer, for an unknown cause. So the zero of these shifts is unsure by about that much, and those from the blank were mostly more negative than the measured ones.", "threshold_shift_of_all_cells_V": {"mean": -0.469, "standard_error": 0.066, "cells": 127, "mean_from_the_stack_with_no_layer": -0.197}, "r2SCAN": {"vacuum_step_hafnia_less_silica_eV": -1.612, "slab_gap_eV": 3.884, "highest_filled_state_shares": {"O": 0.9, "Si": 0.01, "Hf": 0.01, "Th": 0.08}, "lowest_empty_state_shares": {"O": 0.42, "Si": 0.0, "Hf": 0.58, "Th": 0.0}, "threshold_shift_V": -0.063, "largest_force_left_eV_per_angstrom": 0.419, "dopants": {"Th": {"effective_coordination_number": 5.79, "oxygen_bond_angstrom": 2.347, "share_of_its_oxygens_on_Si": 0.33, "share_of_its_oxygens_on_Hf": 0.5}}, "Si_O_Si_bridges": 43, "oxygens_on_one_Si": 10, "O_O_bonds": 0}, "structure_from_the_learned_potentials": {"cell_angstrom": [10.5, 10.5, 30.0], "elements": "O O O Si O O O Si Si Si O O O O Si O O O O O O O O O O Si Si O O O Si Si O Si O O Si O O O Si Si Si O Si O O Si O O O O O O O O Si O Si O O Si Si O Si O Si Si O Si O O O Hf O O Hf O O Hf O O O Hf O O Hf Hf Hf O O Hf Hf O O O Hf Hf O O O O O O O Hf O Hf Hf Hf O O O O O O O Hf O O Hf O O Hf O Hf O O O Hf Hf O Hf O O O O O O O O Hf Hf O Th O O O O O O Th O Th Th Th Th O O O O O O Th Th O O O", "tags": "100111011010110110000010100110101110001000001010011100100010110000110111221221111112122221112211212222122111121212221111221121111111212112222121111111111111111111111111", "positions_angstrom": [[8.334, 9.936, 12.063], [8.244, 7.063, 5.249], [1.873, 1.411, 7.068], [5.986, 3.654, 11.818], [2.593, 1.094, 11.493], [2.376, 6.508, 10.346], [1.326, 9.439, 7.337], [7.66, 6.15, 11.08], [9.865, 2.596, 9.702], [7.905, 9.722, 8.545], [9.352, 1.655, 13.028], [9.821, 8.393, 6.527], [7.187, 7.644, 11.403], [0.632, 2.836, 10.704], [4.308, 3.884, 6.458], [1.88, 3.276, 12.863], [5.617, 3.361, 10.254], [9.495, 9.501, 8.874], [7.973, 9.884, 5.334], [5.726, 4.216, 5.734], [7.394, 2.097, 5.602], [3.8, 10.243, 7.563], [4.997, 10.225, 16.838], [7.485, 3.846, 7.651], [7.518, 5.94, 9.461], [7.238, 3.66, 6.038], [0.405, 1.994, 6.818], [0.341, 10.427, 11.525], [6.712, 5.091, 11.842], [1.698, 5.361, 7.804], [4.44, 6.908, 14.19], [2.68, 9.256, 8.185], [3.05, 3.658, 10.489], [1.901, 10.132, 11.192], [8.982, 1.464, 10.44], [7.784, 0.582, 7.664], [1.443, 4.853, 6.274], [3.001, 4.612, 5.763], [7.24, 1.441, 14.783], [8.394, 4.509, 5.259], [8.338, 4.94, 8.509], [3.43, 1.327, 7.458], [1.965, 6.646, 8.744], [0.536, 7.417, 8.8], [7.021, 9.236, 11.376], [4.382, 4.26, 8.061], [9.209, 4.059, 9.573], [0.031, 8.687, 7.93], [7.431, 8.528, 7.506], [2.273, 9.784, 9.659], [4.112, 8.399, 14.877], [5.776, 9.678, 12.265], [0.649, 3.451, 6.181], [0.347, 5.81, 5.47], [6.964, 9.746, 9.832], [4.195, 2.248, 6.37], [9.213, 5.822, 5.786], [9.158, 5.789, 7.412], [7.954, 2.347, 13.64], [9.852, 1.128, 5.938], [1.414, 6.397, 12.876], [2.134, 2.66, 11.393], [8.248, 0.815, 6.11], [3.086, 7.684, 8.125], [8.273, 8.459, 6.091], [10.147, 2.132, 8.213], [2.509, 7.125, 11.902], [4.242, 3.358, 9.426], [3.798, 1.894, 8.93], [9.401, 0.6, 11.764], [9.162, 5.9, 11.602], [4.725, 3.627, 12.789], [9.242, 1.167, 22.475], [5.318, 10.003, 23.176], [8.427, 3.816, 14.124], [4.044, 2.861, 24.373], [5.517, 6.324, 22.863], [9.836, 5.923, 14.494], [9.686, 7.914, 21.933], [6.87, 4.392, 20.4], [3.852, 0.851, 14.617], [2.058, 6.968, 20.801], [7.57, 8.755, 18.718], [2.938, 7.886, 24.12], [2.886, 4.924, 18.809], [1.15, 4.537, 22.68], [5.411, 2.791, 22.833], [7.871, 1.124, 24.011], [0.48, 6.533, 22.663], [0.427, 2.702, 18.443], [5.529, 2.793, 20.823], [7.994, 0.826, 20.471], [2.697, 4.54, 23.983], [3.498, 9.841, 24.568], [8.991, 3.981, 22.215], [7.315, 6.924, 21.862], [0.079, 2.735, 22.94], [4.585, 1.08, 20.161], [6.117, 8.272, 23.665], [6.966, 6.111, 24.36], [3.904, 4.444, 22.337], [6.432, 4.509, 22.456], [0.946, 2.532, 21.075], [8.832, 9.645, 23.973], [1.243, 8.482, 23.21], [4.75, 5.852, 18.673], [5.913, 4.196, 18.633], [1.874, 3.614, 17.458], [9.534, 4.19, 18.774], [8.092, 7.746, 23.535], [3.23, 10.408, 19.12], [9.24, 2.794, 24.493], [0.888, 9.007, 15.571], [1.566, 2.87, 24.545], [1.668, 6.295, 24.424], [1.222, 0.878, 23.005], [5.364, 5.878, 20.551], [1.079, 6.705, 18.994], [4.441, 7.902, 18.98], [8.296, 5.685, 19.638], [10.329, 9.974, 22.412], [3.971, 7.914, 22.462], [6.324, 0.866, 19.215], [5.983, 8.63, 17.56], [6.255, 0.181, 24.751], [8.344, 7.751, 20.263], [9.268, 7.227, 16.537], [2.976, 2.398, 19.757], [4.914, 9.796, 21.074], [3.288, 8.692, 20.517], [2.21, 4.041, 20.734], [8.193, 2.879, 19.712], [8.004, 4.437, 23.858], [0.426, 5.318, 17.617], [6.535, 1.062, 22.446], [1.596, 9.808, 20.929], [0.489, 5.026, 20.169], [6.765, 2.876, 24.341], [9.396, 6.17, 23.871], [3.921, 1.064, 22.497], [4.122, 6.152, 24.382], [1.299, 0.891, 19.61], [2.797, 1.26, 24.144], [1.638, 4.205, 15.604], [3.667, 3.242, 14.658], [2.297, 8.768, 11.966], [7.883, 9.521, 21.298], [5.51, 3.494, 15.895], [6.033, 6.613, 14.343], [0.905, 0.026, 17.843], [5.97, 6.626, 17.246], [5.697, 10.093, 14.432], [3.968, 6.904, 12.597], [2.717, 10.193, 16.473], [6.878, 2.331, 17.179], [10.361, 4.631, 12.865], [1.214, 6.729, 15.52], [7.137, 8.901, 15.934], [8.362, 4.123, 17.129], [2.849, 2.047, 16.795], [3.485, 5.851, 14.981], [8.44, 0.795, 17.438], [6.996, 2.479, 12.328], [9.462, 9.366, 17.122], [7.751, 5.886, 15.592], [2.096, 7.57, 17.547], [9.885, 0.316, 20.203], [10.071, 7.954, 19.187]]}, "structure_after_r2SCAN": {"cell_angstrom": [10.5, 10.5, 30.0], "elements": "O O O Si O O O Si Si Si O O O O Si O O O O O O O O O O Si Si O O O Si Si O Si O O Si O O O Si Si Si O Si O O Si O O O O O O O O Si O Si O O Si Si O Si O Si Si O Si O O O Hf O O Hf O O Hf O O O Hf O O Hf Hf Hf O O Hf Hf O O O Hf Hf O O O O O O O Hf O Hf Hf Hf O O O O O O O Hf O O Hf O O Hf O Hf O O O Hf Hf O Hf O O O O O O O O Hf Hf O Th O O O O O O Th O Th Th Th Th O O O O O O Th Th O O O", "tags": "100111011010110110000010100110101110001000001010011100100010110000110111221221111112122221112211212222122111121212221111221121111111212112222121111111111111111111111111", "positions_angstrom": [[8.384, 9.873, 12.029], [8.244, 7.063, 5.249], [1.873, 1.411, 7.068], [6.054, 3.602, 11.79], [2.604, 1.23, 11.463], [2.378, 6.594, 10.363], [1.326, 9.439, 7.337], [7.692, 6.158, 11.051], [9.849, 2.606, 9.694], [7.905, 9.722, 8.545], [9.408, 1.567, 13.04], [9.821, 8.393, 6.527], [7.111, 7.614, 11.442], [0.664, 2.836, 10.591], [4.308, 3.884, 6.458], [1.834, 3.521, 12.716], [5.699, 3.263, 10.225], [9.495, 9.501, 8.874], [7.973, 9.884, 5.334], [5.726, 4.216, 5.734], [7.394, 2.097, 5.602], [3.8, 10.243, 7.563], [4.874, 11.0, 16.418], [7.485, 3.846, 7.651], [7.498, 5.954, 9.437], [7.238, 3.66, 6.038], [0.405, 1.994, 6.818], [0.37, 10.446, 11.477], [6.844, 4.998, 11.82], [1.698, 5.361, 7.804], [4.35, 7.347, 14.206], [2.68, 9.256, 8.185], [3.087, 3.748, 10.41], [1.941, 10.268, 11.143], [8.965, 1.488, 10.464], [7.784, 0.582, 7.664], [1.443, 4.853, 6.274], [3.001, 4.612, 5.763], [7.578, 1.614, 14.994], [8.394, 4.509, 5.259], [8.338, 4.94, 8.509], [3.43, 1.327, 7.458], [1.965, 6.646, 8.744], [0.536, 7.417, 8.8], [7.022, 9.218, 11.38], [4.382, 4.26, 8.061], [9.181, 4.056, 9.572], [0.031, 8.687, 7.93], [7.431, 8.528, 7.506], [2.272, 9.862, 9.625], [4.109, 8.933, 14.616], [5.783, 9.787, 12.21], [0.649, 3.451, 6.181], [0.347, 5.81, 5.47], [6.978, 9.719, 9.835], [4.195, 2.248, 6.37], [9.213, 5.822, 5.786], [9.158, 5.789, 7.412], [8.147, 2.41, 13.687], [9.852, 1.128, 5.938], [1.318, 6.799, 12.844], [2.124, 2.79, 11.304], [8.248, 0.815, 6.11], [3.086, 7.684, 8.125], [8.273, 8.459, 6.091], [10.147, 2.132, 8.213], [2.504, 7.312, 11.856], [4.3, 3.342, 9.414], [3.798, 1.894, 8.93], [9.418, 0.572, 11.74], [9.216, 5.99, 11.494], [4.7, 3.632, 12.608], [9.013, 2.167, 22.119], [5.09, 11.003, 22.82], [8.657, 3.872, 14.063], [3.816, 3.861, 24.018], [5.289, 7.324, 22.507], [9.562, 6.62, 14.304], [9.457, 8.907, 21.583], [6.571, 5.366, 20.02], [3.565, 1.459, 14.368], [1.892, 7.941, 20.408], [7.385, 9.685, 18.305], [2.709, 8.886, 23.764], [2.598, 5.82, 18.425], [0.921, 5.537, 22.324], [5.183, 3.791, 22.477], [7.643, 2.124, 23.655], [0.252, 7.533, 22.307], [0.24, 3.697, 18.136], [5.286, 3.797, 20.473], [7.934, 1.736, 19.811], [2.469, 5.54, 23.627], [3.27, 10.841, 24.212], [8.797, 5.019, 21.876], [7.067, 7.945, 21.494], [-0.149, 3.735, 22.584], [4.381, 2.06, 19.839], [5.889, 9.272, 23.309], [6.738, 7.111, 24.005], [3.676, 5.444, 21.982], [6.204, 5.509, 22.1], [0.728, 3.554, 20.718], [8.603, 10.645, 23.618], [1.015, 9.482, 22.854], [4.458, 6.735, 18.259], [5.651, 5.09, 18.227], [1.552, 4.594, 17.0], [9.339, 5.172, 18.561], [7.864, 8.746, 23.179], [3.07, 11.386, 18.701], [9.012, 3.794, 24.137], [0.711, 10.003, 15.21], [1.338, 3.87, 24.189], [1.44, 7.295, 24.068], [0.993, 1.878, 22.649], [5.087, 6.825, 20.128], [0.864, 7.713, 18.634], [4.228, 8.817, 18.543], [8.048, 6.66, 19.286], [10.101, 10.974, 22.056], [3.743, 8.914, 22.106], [6.024, 1.911, 18.782], [5.772, 9.445, 17.249], [6.027, 1.181, 24.395], [8.149, 8.743, 19.9], [9.386, 8.308, 16.201], [2.786, 3.352, 19.474], [4.738, 10.757, 20.71], [3.136, 9.645, 20.145], [2.001, 5.034, 20.369], [7.967, 3.869, 19.42], [7.775, 5.437, 23.502], [0.218, 6.283, 17.269], [6.306, 2.062, 22.091], [1.574, 10.8, 20.601], [0.257, 6.079, 19.856], [6.537, 3.876, 23.985], [9.168, 7.17, 23.515], [3.693, 2.064, 22.141], [3.894, 7.152, 24.026], [1.158, 1.862, 19.288], [2.569, 2.26, 23.788], [1.163, 4.955, 15.082], [3.476, 3.881, 14.398], [2.449, 8.959, 11.941], [7.701, 10.533, 20.822], [5.422, 3.747, 15.438], [5.912, 6.944, 14.219], [0.649, 1.006, 17.516], [5.83, 7.449, 16.987], [5.493, 10.797, 14.144], [3.879, 6.956, 12.645], [2.517, 11.06, 16.247], [6.815, 3.237, 16.94], [10.374, 4.958, 13.047], [0.904, 7.692, 15.18], [6.967, 9.441, 15.574], [8.208, 5.084, 16.881], [2.579, 2.993, 16.439], [3.419, 6.425, 15.218], [8.381, 1.695, 17.822], [6.953, 2.411, 12.534], [9.273, 10.429, 16.658], [7.659, 6.976, 15.506], [1.881, 8.554, 17.17], [9.879, 1.236, 20.042], [9.874, 8.964, 18.843]]}, "run_times": ["melt and quench of 2 cells with the learned potential PET-MAD, 64 runs (168 atoms): 2,776 to 5,001 s each on 4 vCPUs (AMD EPYC, Intel Xeon).", "r²SCAN relaxation, 127 runs (168 atoms): 162 to 802 s each on 16 vCPUs (AMD EPYC, Intel Xeon).", "HSE06 single point, 4 runs (168 atoms): 509 to 933 s each on 16 vCPUs (AMD EPYC, Intel Xeon)."]}